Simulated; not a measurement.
{"formula": "Ag2Ga5Al5", "space_group": "C2/m", "property": "Bader charges", "method": {"name": "r²SCAN, with Bader's analysis of the density", "program": "our DFT code", "known_error": "In our tests on over 100 crystals, our DFT code's and VASP's mean charges of an element differed by 0.01 e in the median, and by about 0.3 e at most, in perchlorates, where our DFT code's match a calculation with all the electrons."}, "notes": ["Sites are numbered by element in the order of the structure's list, and are given only where an element's atoms differ by 0.05 e or more.", "A Bader charge is not an oxidation state: in a salt it's usually smaller, and in an alloy it also counts how the atoms share the space.", "Our own script averages the atoms' charges, and gives any maximum of the density on a bond between two like atoms of a non-metal or metalloid to those atoms.", "Electrons between the atoms, as in an electride, count as an atom's unless the density has a maximum there."], "values": {"mean_charges_e": {"Ag": -0.83, "Ga": -0.38, "Al": 0.72}, "charges_of_unlike_sites_e": {"Ga1": -0.33, "Ga2": -0.51, "Ga3": -0.28, "Al1": 0.66, "Al2": 0.7, "Al3": 0.76}, "mean_basin_volumes_Å3": {"Ag": 21.1, "Ga": 19.6, "Al": 13.7}}, "structure": {"cell": {"a": 12.992, "b": 2.94, "c": 11.032, "beta": 98.05}, "sites": [["Ag", "4i", 0.473, 0, 0.2596], ["Ga", "2a", 0, 0, 0], ["Ga", "4i", 0.1489, 0, 0.3785], ["Ga", "4i", 0.3065, 0, 0.0993], ["Al", "2d", 0, 0.5, 0.5], ["Al", "4i", 0.1714, 0, 0.6335], ["Al", "4i", 0.3541, 0, 0.8476]], "relaxed_in": "r²SCAN", "starting_structure": "a calculated one from the Alexandria database"}, "ground_state": {"method": "r²SCAN", "program": "our DFT code", "energy_above_hull_meV_per_atom": 132, "magnetic_order": "none"}, "run_times": {"this_property": ["Our DFT code, r²SCAN single point with Bader charges (12 atoms, 480 k-points): 27 s on 16 vCPUs (Intel Xeon)."]}}